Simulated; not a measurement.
{"formula": "La4Ag", "space_group": "I4/mmm", "property": "plasma frequency and Fermi velocity", "method": {"name": "r²SCAN", "program": "The DFT code and BoltzTraP2 26.3.1", "known_error": "In our tests on 28 metals, its plasma frequencies missed the measured ones by 13% in the median and were mostly too high, most of all in the magnets Fe and FeSn, at 1.7 and 2.6 times the measured."}, "notes": ["BoltzTraP2 interpolated the bands from 302 irreducible k-points. The sums over the Fermi surface are at 300 K, without spin–orbit coupling. The plasma frequency is Drude's, unscreened. All electrons are taken to have one mean free path λ, which isn't calculated. Correlations that make electrons heavier are left out.", "These are the figures of the magnetic order that is given, and can change much with that order.", "The remaining notes are on the crystal's structure and ground state.", "r²SCAN can give a metal moments that are too large, or that the real one lacks, and can choose the wrong order."], "structure": {"cell": {"a": 3.82, "c": 23.528}, "sites": [["La", "4e", 0, 0, 0.1947], ["La", "4e", 0, 0, 0.419], ["Ag", "2a", 0, 0, 0]], "relaxed_in": "r²SCAN", "starting_structure": "a calculated one from the Alexandria database"}, "values": {"plasma_frequency_eV": 3.18, "rms_fermi_velocity_1e5_m_per_s": 3.99, "resistivity_times_mean_free_path_1e-16_ohm_m2": 20.8, "lowest_plasma_frequency_eV": 1.87, "highest_plasma_frequency_eV": 3.66, "resistivity_times_mean_free_path_along_best_axis_1e-16_ohm_m2": 15.9, "resistivity_times_mean_free_path_along_worst_axis_1e-16_ohm_m2": 52.8, "spin_polarisation_of_current_percent": -24}, "ground_state": {"method": "r²SCAN", "program": "dft", "energy_above_hull_meV_per_atom": 0, "magnetic_order": "ferromagnetic"}, "notes_on_the_results": {"notes": ["The plasma frequency is 3.66 eV in the ab plane and 1.87 along c, with a root mean square of 3.18.", "The resistivity times λ is 15.9 × 10⁻¹⁶ Ω m² in the ab plane and 52.8 along c, with a harmonic mean of 20.8.", "The mean plasma frequency is 1.96 eV for the majority spin and 2.50 eV for the minority spin, which add in squares. In these sums the two spins have 0.44 and 0.40 states per eV and atom, with root-mean-square velocities of 3.40 and 4.55 × 10⁵ m/s. With one relaxation time, the current's spin polarisation is 24%, in favour of the minority spin."]}, "run_times": {"this_property": ["r²SCAN single point with band energies, 5 runs (5 atoms, 675 k-points, spin-polarised): from 16 s to 32 s (both of those: bands at 320 k-points) on 16 vCPUs (AMD EPYC), summing to 2.0 min.", "BoltzTraP2, band interpolation and Boltzmann transport, 3 runs (5 atoms): from 5 s (10 bands, 119 irreducible k-points) to 6 s (9 bands, 65 irreducible k-points) on 4 vCPUs (AMD EPYC), summing to 16 s.", "Together these used 33 vCPU-minutes."]}}